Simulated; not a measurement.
{"material": "amorphous B₀.₆Hf₀.₄O₁.₇ on 4H-SiC", "family": "amorphous insulators on GaN and silicon carbide", "design": {"channel": "4H-SiC", "host": "B", "guest": "Hf", "share": 0.4, "nitrogen": 0}, "what": "one periodic stack of amorphous B₀.₆Hf₀.₄O₁.₇ and 4H-SiC(0001), with two interfaces", "formula": "Hf16B24C120H24O80Si120", "method": "Quenched from the melt with the learned potential PET-MAD, and partly relaxed in r²SCAN with the channel's inner planes held. The barriers use this stack's line-up, HSE06 edges for the channel, and dielectric-dependent PBE0 edges for the vibrating glass. The channel is two mirrored halves, whose backs are capped with hydrogen and face each other across a gap.", "check_against_measurements": {"summary": "Barriers for holes were compared with 18 photoemission values from three groups, mostly of simple oxides on GaN. A change of insulator within one group's values was 0.63 eV off, against 1.03 eV for predicting no change, but among the metal oxides alone it was hardly better than predicting no change. Barriers for electrons failed the same check (1.6 eV off, no better than no change), and oxynitrides, the interface's own dipole and the other properties are unchecked.", "properties": {"barrier for holes": {"bar": "missed, with an error in a change of 0.63 eV, where 0.5 was allowed and predicting no change gives 1.03", "least_change_taken_as_resolved": "0.65 eV"}}, "failed": {"barrier for electrons": "an error in a change of 1.63 eV, against a bar of 0.50 and 1.60 for predicting no change"}}, "known_limit": "Against 12 measured cases on GaN and SiC, ten of this method's conduction edges were within about 0.8 eV, as often high as low. MgO's was about 3 eV too low, and that of an oxide of Al and Ti 1.5 eV too high. So a change in the barrier for electrons between insulators was no better than predicting none.", "caveats": ["By our own rule, a cell is partly crystallised if its cations' strongest Bragg peak is over half a perfect crystal's. Glassy ones have 0.15 to 0.4 of it, and some lie between.", "The hybrid's gaps of these glasses can miss those of real films by about 2 eV either way. Silica's is 9.9 eV against a measured 8.9 (Afanas'ev and Stesmans, 2000), and MgO's barriers on GaN are 2.3 eV for holes and 0.1 for electrons, against a measured 1.2 and 2.8 (Supardan and colleagues, 2019)."], "quench_ps": 13.8, "partly_crystallised": false, "strongest_bragg_peak_of_the_cations": 0.192, "barriers_ev": {"electrons": 2.35, "holes": 2.395}, "r2scan_gap_at_one_k_point_ev": 3.073, "largest_force_left_ev_angstrom": 0.127, "structure_from_learned_potential": {"lattice_angstrom": [[9.228, 5.328, 0.0], [-9.228, 5.328, 0.0], [0.0, 0.0, 46.881]], "sites_fractional": [["Si", 0.0038, 0.5078, 0.5849], ["Si", 0.1683, 0.8349, 0.5833], ["Si", 0.9995, 0.0018, 0.5828], ["Si", 0.1691, 0.3373, 0.5842], ["Si", 0.3339, 0.6664, 0.5858], ["Si", 0.3359, 0.1707, 0.5835], ["Si", 0.4956, 0.495, 0.5849], ["Si", 0.6758, 0.8394, 0.5862], ["Si", 0.4989, 0.0022, 0.5864], ["Si", 0.6696, 0.3379, 0.5846], ["Si", 0.8359, 0.6699, 0.584], ["Si", 0.8376, 0.1705, 0.5851], ["C", 0.1699, 0.6698, 0.5706], ["C", 0.3345, 0.0031, 0.5713], ["C", 0.1683, 0.169, 0.5712], ["C", 0.3356, 0.5021, 0.5706], ["C", 0.5042, 0.8364, 0.5737], ["C", 0.5025, 0.3342, 0.5706], ["C", 0.6652, 0.6663, 0.5729], ["C", 0.8346, 0.0041, 0.5703], ["C", 0.6678, 0.1686, 0.5727], ["C", 0.8355, 0.5028, 0.5711], ["C", 0.0017, 0.8355, 0.5702], ["C", 0.0018, 0.3385, 0.5717], ["Si", 0.1671, 0.6667, 0.5308], ["Si", 0.3336, 0.0006, 0.5308], ["Si", 0.1669, 0.1671, 0.5307], ["Si", 0.3338, 0.5007, 0.5309], ["Si", 0.501, 0.8339, 0.532], ["Si", 0.5005, 0.3335, 0.5306], ["Si", 0.6658, 0.6665, 0.5315], ["Si", 0.833, 0.0007, 0.5306], ["Si", 0.6667, 0.1667, 0.5315], ["Si", 0.8338, 0.5003, 0.5309], ["Si", 0.0002, 0.8334, 0.5304], ["Si", 0.0002, 0.3344, 0.5312], ["C", 0.1667, 0.5, 0.5175], ["C", 0.3333, 0.8333, 0.5175], ["C", 0.1667, 1.0, 0.5175], ["C", 0.3333, 0.3333, 0.5175], ["C", 0.5, 0.6667, 0.5175], ["C", 0.5, 0.1667, 0.5175], ["C", 0.6667, 0.5, 0.5175], ["C", 0.8333, 0.8333, 0.5175], ["C", 0.6667, 1.0, 0.5175], ["C", 0.8333, 0.3333, 0.5175], ["C", 0.0, 0.6667, 0.5175], ["C", 0.0, 0.1667, 0.5175], ["Si", 0.1667, 0.5, 0.4771], ["Si", 0.3333, 0.8333, 0.4771], ["Si", 0.1667, 1.0, 0.4771], ["Si", 0.3333, 0.3333, 0.4771], ["Si", 0.5, 0.6667, 0.4771], ["Si", 0.5, 0.1667, 0.4771], ["Si", 0.6667, 0.5, 0.4771], ["Si", 0.8333, 0.8333, 0.4771], ["Si", 0.6667, 1.0, 0.4771], ["Si", 0.8333, 0.3333, 0.4771], ["Si", 0.0, 0.6667, 0.4771], ["Si", 0.0, 0.1667, 0.4771], ["C", 0.1667, 0.6667, 0.4637], ["C", 0.3333, 0.0, 0.4637], ["C", 0.1667, 0.1667, 0.4637], ["C", 0.3333, 0.5, 0.4637], ["C", 0.5, 0.8333, 0.4637], ["C", 0.5, 0.3333, 0.4637], ["C", 0.6667, 0.6667, 0.4637], ["C", 0.8333, 0.0, 0.4637], ["C", 0.6667, 0.1667, 0.4637], ["C", 0.8333, 0.5, 0.4637], ["C", 0.0, 0.8333, 0.4637], ["C", 0.0, 0.3333, 0.4637], ["Si", 0.1667, 0.6667, 0.4234], ["Si", 0.3333, 0.0, 0.4234], ["Si", 0.1667, 0.1667, 0.4234], ["Si", 0.3333, 0.5, 0.4234], ["Si", 0.5, 0.8333, 0.4234], ["Si", 0.5, 0.3333, 0.4234], ["Si", 0.6667, 0.6667, 0.4234], ["Si", 0.8333, 0.0, 0.4234], ["Si", 0.6667, 0.1667, 0.4234], ["Si", 0.8333, 0.5, 0.4234], ["Si", 0.0, 0.8333, 0.4234], ["Si", 0.0, 0.3333, 0.4234], ["C", 1.0, 0.5, 0.4101], ["C", 0.1667, 0.8333, 0.4101], ["C", 0.0, 0.0, 0.4101], ["C", 0.1667, 0.3333, 0.4101], ["C", 0.3333, 0.6667, 0.4101], ["C", 0.3333, 0.1667, 0.4101], ["C", 0.5, 0.5, 0.4101], ["C", 0.6667, 0.8333, 0.4101], ["C", 0.5, 1.0, 0.4101], ["C", 0.6667, 0.3333, 0.4101], ["C", 0.8333, 0.6667, 0.4101], ["C", 0.8333, 0.1667, 0.4101], ["Si", 1.0, 0.5, 0.3697], ["Si", 0.1667, 0.8333, 0.3697], ["Si", 0.0, 0.0, 0.3697], ["Si", 0.1667, 0.3333, 0.3697], ["Si", 0.3333, 0.6667, 0.3697], ["Si", 0.3333, 0.1667, 0.3697], ["Si", 0.5, 0.5, 0.3697], ["Si", 0.6667, 0.8333, 0.3697], ["Si", 0.5, 1.0, 0.3697], ["Si", 0.6667, 0.3333, 0.3697], ["Si", 0.8333, 0.6667, 0.3697], ["Si", 0.8333, 0.1667, 0.3697], ["C", 0.1667, 0.6667, 0.3563], ["C", 0.3333, 0.0, 0.3563], ["C", 0.1667, 0.1667, 0.3563], ["C", 0.3333, 0.5, 0.3563], ["C", 0.5, 0.8333, 0.3563], ["C", 0.5, 0.3333, 0.3563], ["C", 0.6667, 0.6667, 0.3563], ["C", 0.8333, 0.0, 0.3563], ["C", 0.6667, 0.1667, 0.3563], ["C", 0.8333, 0.5, 0.3563], ["C", 0.0, 0.8333, 0.3563], ["C", 0.0, 0.3333, 0.3563], ["H", 0.1667, 0.6667, 0.3334], ["H", 0.3333, 0.0, 0.3334], ["H", 0.1667, 0.1667, 0.3334], ["H", 0.3333, 0.5, 0.3334], ["H", 0.5, 0.8333, 0.3334], ["H", 0.5, 0.3333, 0.3334], ["H", 0.6667, 0.6667, 0.3334], ["H", 0.8333, 0.0, 0.3334], ["H", 0.6667, 0.1667, 0.3334], ["H", 0.8333, 0.5, 0.3334], ["H", 0.0, 0.8333, 0.3334], ["H", 0.0, 0.3333, 0.3334], ["Si", 0.9979, 0.4982, 0.001], ["Si", 0.1671, 0.8345, 0.0009], ["Si", 0.0024, 0.0015, 0.0006], ["Si", 0.1688, 0.3353, 0.0009], ["Si", 0.3321, 0.6666, 0.0004], ["Si", 0.3343, 0.1668, 0.0008], ["Si", 0.5013, 0.502, 0.9991], ["Si", 0.6693, 0.8386, 0.9976], ["Si", 0.4998, 0.0023, 0.0001], ["Si", 0.6649, 0.3358, 0.0011], ["Si", 0.8355, 0.6694, 0.0], ["Si", 0.8354, 0.1701, 0.0007], ["C", 0.1658, 0.667, 0.0134], ["C", 0.3328, 0.0004, 0.0139], ["C", 0.1678, 0.1682, 0.0136], ["C", 0.3354, 0.502, 0.0134], ["C", 0.5012, 0.8343, 0.0122], ["C", 0.4978, 0.3351, 0.0138], ["C", 0.6673, 0.6699, 0.0119], ["C", 0.8343, 0.0012, 0.0127], ["C", 0.6671, 0.1682, 0.0135], ["C", 0.8338, 0.502, 0.0137], ["C", 0.0015, 0.8351, 0.0138], ["C", 0.0025, 0.3352, 0.0141], ["Si", 0.1665, 0.6668, 0.0539], ["Si", 0.3332, 0.0001, 0.054], ["Si", 0.1669, 0.1669, 0.0539], ["Si", 0.334, 0.5003, 0.0537], ["Si", 0.5007, 0.8334, 0.0532], ["Si", 0.4993, 0.3338, 0.0539], ["Si", 0.6665, 0.6674, 0.053], ["Si", 0.833, 0.9996, 0.0534], ["Si", 0.6666, 0.1668, 0.0537], ["Si", 0.8335, 0.5005, 0.0539], ["Si", 0.0003, 0.8336, 0.0539], ["Si", 0.0005, 0.3337, 0.0541], ["C", 0.1667, 0.5, 0.067], ["C", 0.3333, 0.8333, 0.067], ["C", 0.1667, 1.0, 0.067], ["C", 0.3333, 0.3333, 0.067], ["C", 0.5, 0.6667, 0.067], ["C", 0.5, 0.1667, 0.067], ["C", 0.6667, 0.5, 0.067], ["C", 0.8333, 0.8333, 0.067], ["C", 0.6667, 1.0, 0.067], ["C", 0.8333, 0.3333, 0.067], ["C", 0.0, 0.6667, 0.067], ["C", 0.0, 0.1667, 0.067], ["Si", 0.1667, 0.5, 0.1074], ["Si", 0.3333, 0.8333, 0.1074], ["Si", 0.1667, 1.0, 0.1074], ["Si", 0.3333, 0.3333, 0.1074], ["Si", 0.5, 0.6667, 0.1074], ["Si", 0.5, 0.1667, 0.1074], ["Si", 0.6667, 0.5, 0.1074], ["Si", 0.8333, 0.8333, 0.1074], ["Si", 0.6667, 1.0, 0.1074], ["Si", 0.8333, 0.3333, 0.1074], ["Si", 0.0, 0.6667, 0.1074], ["Si", 0.0, 0.1667, 0.1074], ["C", 0.1667, 0.6667, 0.1209], ["C", 0.3333, 0.0, 0.1209], ["C", 0.1667, 0.1667, 0.1209], ["C", 0.3333, 0.5, 0.1209], ["C", 0.5, 0.8333, 0.1209], ["C", 0.5, 0.3333, 0.1209], ["C", 0.6667, 0.6667, 0.1209], ["C", 0.8333, 0.0, 0.1209], ["C", 0.6667, 0.1667, 0.1209], ["C", 0.8333, 0.5, 0.1209], ["C", 0.0, 0.8333, 0.1209], ["C", 0.0, 0.3333, 0.1209], ["Si", 0.1667, 0.6667, 0.1611], ["Si", 0.3333, 0.0, 0.1611], ["Si", 0.1667, 0.1667, 0.1611], ["Si", 0.3333, 0.5, 0.1611], ["Si", 0.5, 0.8333, 0.1611], ["Si", 0.5, 0.3333, 0.1611], ["Si", 0.6667, 0.6667, 0.1611], ["Si", 0.8333, 0.0, 0.1611], ["Si", 0.6667, 0.1667, 0.1611], ["Si", 0.8333, 0.5, 0.1611], ["Si", 0.0, 0.8333, 0.1611], ["Si", 0.0, 0.3333, 0.1611], ["C", 1.0, 0.5, 0.1744], ["C", 0.1667, 0.8333, 0.1744], ["C", 0.0, 0.0, 0.1744], ["C", 0.1667, 0.3333, 0.1744], ["C", 0.3333, 0.6667, 0.1744], ["C", 0.3333, 0.1667, 0.1744], ["C", 0.5, 0.5, 0.1744], ["C", 0.6667, 0.8333, 0.1744], ["C", 0.5, 1.0, 0.1744], ["C", 0.6667, 0.3333, 0.1744], ["C", 0.8333, 0.6667, 0.1744], ["C", 0.8333, 0.1667, 0.1744], ["Si", 1.0, 0.5, 0.2148], ["Si", 0.1667, 0.8333, 0.2148], ["Si", 0.0, 0.0, 0.2148], ["Si", 0.1667, 0.3333, 0.2148], ["Si", 0.3333, 0.6667, 0.2148], ["Si", 0.3333, 0.1667, 0.2148], ["Si", 0.5, 0.5, 0.2148], ["Si", 0.6667, 0.8333, 0.2148], ["Si", 0.5, 1.0, 0.2148], ["Si", 0.6667, 0.3333, 0.2148], ["Si", 0.8333, 0.6667, 0.2148], ["Si", 0.8333, 0.1667, 0.2148], ["C", 0.1667, 0.6667, 0.2283], ["C", 0.3333, 0.0, 0.2283], ["C", 0.1667, 0.1667, 0.2283], ["C", 0.3333, 0.5, 0.2283], ["C", 0.5, 0.8333, 0.2283], ["C", 0.5, 0.3333, 0.2283], ["C", 0.6667, 0.6667, 0.2283], ["C", 0.8333, 0.0, 0.2283], ["C", 0.6667, 0.1667, 0.2283], ["C", 0.8333, 0.5, 0.2283], ["C", 0.0, 0.8333, 0.2283], ["C", 0.0, 0.3333, 0.2283], ["H", 0.1667, 0.6667, 0.2511], ["H", 0.3333, 0.0, 0.2511], ["H", 0.1667, 0.1667, 0.2511], ["H", 0.3333, 0.5, 0.2511], ["H", 0.5, 0.8333, 0.2511], ["H", 0.5, 0.3333, 0.2511], ["H", 0.6667, 0.6667, 0.2511], ["H", 0.8333, 0.0, 0.2511], ["H", 0.6667, 0.1667, 0.2511], ["H", 0.8333, 0.5, 0.2511], ["H", 0.0, 0.8333, 0.2511], ["H", 0.0, 0.3333, 0.2511], ["Hf", 0.3129, 0.6639, 0.8018], ["B", 0.0194, 0.0086, 0.7243], ["B", 0.7457, 0.5372, 0.88], ["O", 0.33, 0.1583, 0.9652], ["O", 0.0162, 0.003, 0.9654], ["B", 0.3361, 0.3881, 0.6833], ["Hf", 0.9596, 0.8243, 0.9351], ["O", 0.3499, 0.3454, 0.9208], ["B", 0.5685, 0.9345, 0.858], ["O", 0.4874, 0.1802, 0.915], ["O", 0.4696, 0.4555, 0.6196], ["O", 0.9404, 0.9518, 0.8656], ["O", 0.5287, 0.4111, 0.7449], ["O", 0.7553, 0.6307, 0.7389], ["Hf", 0.745, 0.7659, 0.8399], ["O", 0.9975, 0.4919, 0.9655], ["O", 0.9907, 0.3119, 0.6595], ["O", 0.7179, 0.8569, 0.6208], ["O", 0.7476, 0.2499, 0.655], ["O", 0.5909, 0.0521, 0.8434], ["O", 0.4862, 0.0041, 0.9659], ["Hf", 0.3479, 0.5215, 0.936], ["O", 0.8498, 0.2554, 0.8892], ["O", 0.8906, 0.8519, 0.8095], ["O", 0.8484, 0.1697, 0.6197], ["O", 0.0554, 0.1017, 0.7463], ["O", 0.3442, 0.1878, 0.6198], ["O", 0.157, 0.5118, 0.8264], ["O", 0.0206, 0.1912, 0.8543], ["O", 0.8758, 0.9123, 0.6616], ["O", 0.3626, 0.4966, 0.7995], ["B", 0.2312, 0.7382, 0.6896], ["Hf", 0.0025, 0.6984, 0.6453], ["O", 0.0099, 0.5276, 0.6201], ["Hf", 0.1738, 0.4877, 0.6463], ["O", 0.6824, 0.9043, 0.8613], ["Hf", 0.5293, 0.0073, 0.8028], ["B", 0.8654, 0.7253, 0.7216], ["O", 0.8055, 0.6589, 0.8644], ["B", 0.2894, 0.7462, 0.7403], ["O", 0.5208, 0.8166, 0.8082], ["Hf", 0.3607, 0.0104, 0.936], ["O", 0.6649, 0.5254, 0.9037], ["O", 0.3775, 0.166, 0.7305], ["B", 0.7787, 0.5295, 0.6873], ["O", 0.3235, 0.8172, 0.9171], ["B", 0.7335, 0.3585, 0.6446], ["O", 0.0587, 0.2489, 0.7843], ["O", 0.3573, 0.3105, 0.6616], ["O", 0.2603, 0.6546, 0.7622], ["B", 0.8545, 0.9184, 0.6327], ["O", 0.4966, 0.5027, 0.9635], ["O", 0.1689, 0.8345, 0.6186], ["B", 0.0126, 0.9618, 0.6734], ["B", 0.7237, 0.9105, 0.9353], ["B", 0.4136, 0.3054, 0.7284], ["O", 0.3905, 0.8899, 0.7411], ["B", 0.0253, 0.0674, 0.8485], ["O", 0.4754, 0.1436, 0.6755], ["B", 0.8676, 0.2433, 0.6452], ["O", 0.6539, 0.3475, 0.9674], ["O", 0.3492, 0.3591, 0.7109], ["O", 0.3005, 0.489, 0.6765], ["O", 0.8827, 0.6704, 0.6948], ["O", 0.8475, 0.1844, 0.9664], ["B", 0.2676, 0.9523, 0.7973], ["B", 0.7935, 0.3469, 0.8925], ["B", 0.7514, 0.1545, 0.7506], ["O", 0.1776, 0.3441, 0.6184], ["O", 0.5726, 0.5877, 0.8294], ["Hf", 0.8503, 0.0595, 0.8875], ["O", 0.1429, 0.4826, 0.9216], ["Hf", 0.933, 0.3118, 0.9338], ["O", 0.1638, 0.9964, 0.921], ["O", 0.9514, 0.8611, 0.7303], ["O", 0.8541, 0.6825, 0.6184], ["Hf", 0.1724, 0.1738, 0.9377], ["O", 0.0517, 0.0517, 0.6965], ["O", 0.3896, 0.0798, 0.793], ["O", 0.0084, 0.1763, 0.9178], ["O", 0.7706, 0.4237, 0.8725], ["O", 0.2057, 0.6838, 0.7161], ["O", 0.8481, 0.6854, 0.9656], ["O", 0.4454, 0.8563, 0.8741], ["O", 0.6696, 0.1548, 0.7279], ["Hf", 0.4704, 0.0635, 0.7147], ["O", 0.8006, 0.4933, 0.6605], ["Hf", 0.1389, 0.656, 0.9382], ["O", 0.1022, 0.9121, 0.6633], ["B", 0.4351, 0.4824, 0.8231], ["O", 0.1768, 0.3349, 0.9654], ["O", 0.6766, 0.8534, 0.9624], ["B", 0.6495, 0.4957, 0.7304], ["O", 0.6929, 0.1189, 0.7772], ["O", 0.3173, 0.6488, 0.6198], ["O", 0.1671, 0.8298, 0.9649], ["O", 0.477, 0.0058, 0.6207], ["O", 0.7844, 0.3703, 0.9214], ["B", 0.3859, 0.3263, 0.6334], ["B", 0.0368, 0.9396, 0.8077], ["O", 0.336, 0.8768, 0.6828], ["Hf", 0.5688, 0.373, 0.9322], ["O", 0.3165, 0.6517, 0.9653], ["B", 0.0008, 0.1816, 0.7593], ["O", 0.3456, 0.3689, 0.84], ["O", 0.1394, 0.6496, 0.6682], ["O", 0.667, 0.4439, 0.704], ["O", 0.1255, 0.9138, 0.7916], ["O", 0.8904, 0.1861, 0.7451], ["O", 0.8149, 0.8752, 0.9194], ["O", 0.4405, 0.6808, 0.908], ["O", 0.0059, 0.6883, 0.9162], ["O", 0.6972, 0.0036, 0.9205], ["B", 0.4105, 0.7837, 0.899], ["O", 0.1021, 0.0645, 0.8254], ["Hf", 0.1606, 0.3345, 0.8205], ["Hf", 0.3419, 0.0102, 0.649], ["O", 0.2941, 0.8463, 0.8083], ["O", 0.6716, 0.3575, 0.6195], ["O", 0.9817, 0.992, 0.6174]]}, "structure_after_r2scan": {"lattice_angstrom": [[9.228, 5.328, 0.0], [-9.228, 5.328, 0.0], [0.0, 0.0, 46.881]], "sites_fractional": [["Si", 0.0014, 0.5036, 0.5844], ["Si", 0.1662, 0.8313, 0.5832], ["Si", 0.9975, 0.9984, 0.5828], ["Si", 0.167, 0.3336, 0.5841], ["Si", 0.3314, 0.6623, 0.5858], ["Si", 0.3338, 0.1672, 0.5831], ["Si", 0.4939, 0.4916, 0.5847], ["Si", 0.6736, 0.8357, 0.5858], ["Si", 0.4969, 0.9985, 0.5863], ["Si", 0.667, 0.3336, 0.5839], ["Si", 0.8337, 0.6663, 0.5837], ["Si", 0.8355, 0.1666, 0.5847], ["C", 0.1682, 0.6668, 0.5706], ["C", 0.3326, 0.9999, 0.5712], ["C", 0.1663, 0.1656, 0.5712], ["C", 0.3339, 0.4991, 0.5706], ["C", 0.502, 0.8328, 0.5738], ["C", 0.5007, 0.3311, 0.5704], ["C", 0.6634, 0.6632, 0.5727], ["C", 0.8331, 0.001, 0.5702], ["C", 0.666, 0.165, 0.5724], ["C", 0.8332, 0.4994, 0.5709], ["C", 0.0, 0.8328, 0.5702], ["C", 1.0, 0.335, 0.5715], ["Si", 0.1669, 0.6663, 0.5308], ["Si", 0.3332, 0.0, 0.5308], ["Si", 0.1665, 0.1664, 0.5307], ["Si", 0.3336, 0.5002, 0.5309], ["Si", 0.5006, 0.8332, 0.532], ["Si", 0.5001, 0.333, 0.5305], ["Si", 0.6653, 0.6658, 0.5314], ["Si", 0.8328, 0.0002, 0.5306], ["Si", 0.6663, 0.166, 0.5314], ["Si", 0.8335, 0.4998, 0.5307], ["Si", 0.0, 0.8331, 0.5304], ["Si", 0.0, 0.3339, 0.5311], ["C", 0.1667, 0.5, 0.5175], ["C", 0.3333, 0.8333, 0.5175], ["C", 0.1667, 1.0, 0.5175], ["C", 0.3333, 0.3333, 0.5175], ["C", 0.5, 0.6667, 0.5175], ["C", 0.5, 0.1667, 0.5175], ["C", 0.6667, 0.5, 0.5175], ["C", 0.8333, 0.8333, 0.5175], ["C", 0.6667, 1.0, 0.5175], ["C", 0.8333, 0.3333, 0.5175], ["C", 0.0, 0.6667, 0.5175], ["C", 0.0, 0.1667, 0.5175], ["Si", 0.1667, 0.5, 0.4771], ["Si", 0.3333, 0.8333, 0.4771], ["Si", 0.1667, 1.0, 0.4771], ["Si", 0.3333, 0.3333, 0.4771], ["Si", 0.5, 0.6667, 0.4771], ["Si", 0.5, 0.1667, 0.4771], ["Si", 0.6667, 0.5, 0.4771], ["Si", 0.8333, 0.8333, 0.4771], ["Si", 0.6667, 1.0, 0.4771], ["Si", 0.8333, 0.3333, 0.4771], ["Si", 0.0, 0.6667, 0.4771], ["Si", 0.0, 0.1667, 0.4771], ["C", 0.1667, 0.6667, 0.4637], ["C", 0.3333, 0.0, 0.4637], ["C", 0.1667, 0.1667, 0.4637], ["C", 0.3333, 0.5, 0.4637], ["C", 0.5, 0.8333, 0.4637], ["C", 0.5, 0.3333, 0.4637], ["C", 0.6667, 0.6667, 0.4637], ["C", 0.8333, 0.0, 0.4637], ["C", 0.6667, 0.1667, 0.4637], ["C", 0.8333, 0.5, 0.4637], ["C", 0.0, 0.8333, 0.4637], ["C", 0.0, 0.3333, 0.4637], ["Si", 0.1667, 0.6667, 0.4234], ["Si", 0.3333, 0.0, 0.4234], ["Si", 0.1667, 0.1667, 0.4234], ["Si", 0.3333, 0.5, 0.4234], ["Si", 0.5, 0.8333, 0.4234], ["Si", 0.5, 0.3333, 0.4234], ["Si", 0.6667, 0.6667, 0.4234], ["Si", 0.8333, 0.0, 0.4234], ["Si", 0.6667, 0.1667, 0.4234], ["Si", 0.8333, 0.5, 0.4234], ["Si", 0.0, 0.8333, 0.4234], ["Si", 0.0, 0.3333, 0.4234], ["C", 1.0, 0.5, 0.4101], ["C", 0.1667, 0.8333, 0.4101], ["C", 0.0, 0.0, 0.4101], ["C", 0.1667, 0.3333, 0.4101], ["C", 0.3333, 0.6667, 0.4101], ["C", 0.3333, 0.1667, 0.4101], ["C", 0.5, 0.5, 0.4101], ["C", 0.6667, 0.8333, 0.4101], ["C", 0.5, 1.0, 0.4101], ["C", 0.6667, 0.3333, 0.4101], ["C", 0.8333, 0.6667, 0.4101], ["C", 0.8333, 0.1667, 0.4101], ["Si", 1.0, 0.5, 0.3697], ["Si", 0.1667, 0.8333, 0.3697], ["Si", 0.0, 0.0, 0.3697], ["Si", 0.1667, 0.3333, 0.3697], ["Si", 0.3333, 0.6667, 0.3697], ["Si", 0.3333, 0.1667, 0.3697], ["Si", 0.5, 0.5, 0.3697], ["Si", 0.6667, 0.8333, 0.3697], ["Si", 0.5, 1.0, 0.3697], ["Si", 0.6667, 0.3333, 0.3697], ["Si", 0.8333, 0.6667, 0.3697], ["Si", 0.8333, 0.1667, 0.3697], ["C", 0.1667, 0.6667, 0.3563], ["C", 0.3333, 0.0, 0.3563], ["C", 0.1667, 0.1667, 0.3563], ["C", 0.3333, 0.5, 0.3563], ["C", 0.5, 0.8333, 0.3563], ["C", 0.5, 0.3333, 0.3563], ["C", 0.6667, 0.6667, 0.3563], ["C", 0.8333, 0.0, 0.3563], ["C", 0.6667, 0.1667, 0.3563], ["C", 0.8333, 0.5, 0.3563], ["C", 0.0, 0.8333, 0.3563], ["C", 0.0, 0.3333, 0.3563], ["H", 0.1667, 0.6667, 0.3334], ["H", 0.3333, 0.0, 0.3334], ["H", 0.1667, 0.1667, 0.3334], ["H", 0.3333, 0.5, 0.3334], ["H", 0.5, 0.8333, 0.3334], ["H", 0.5, 0.3333, 0.3334], ["H", 0.6667, 0.6667, 0.3334], ["H", 0.8333, 0.0, 0.3334], ["H", 0.6667, 0.1667, 0.3334], ["H", 0.8333, 0.5, 0.3334], ["H", 0.0, 0.8333, 0.3334], ["H", 0.0, 0.3333, 0.3334], ["Si", 0.9968, 0.4967, 0.0006], ["Si", 0.1663, 0.8327, 0.0007], ["Si", 0.0013, 0.9998, 0.0004], ["Si", 0.1677, 0.3336, 0.0007], ["Si", 0.3314, 0.665, 0.0003], ["Si", 0.3341, 0.1658, 0.0007], ["Si", 0.5008, 0.5003, 0.9993], ["Si", 0.6667, 0.8361, 0.9982], ["Si", 0.4992, 0.0008, 0.0002], ["Si", 0.6649, 0.3343, 0.001], ["Si", 0.8347, 0.6686, 0.9998], ["Si", 0.8339, 0.1686, 0.0002], ["C", 0.165, 0.6654, 0.0133], ["C", 0.3321, 0.9992, 0.0139], ["C", 0.1672, 0.1669, 0.0134], ["C", 0.3345, 0.5003, 0.0133], ["C", 0.4996, 0.8328, 0.0126], ["C", 0.4979, 0.3338, 0.0138], ["C", 0.6666, 0.6685, 0.0121], ["C", 0.8334, 0.0001, 0.0125], ["C", 0.6666, 0.167, 0.0134], ["C", 0.8333, 0.5011, 0.0135], ["C", 0.0009, 0.8339, 0.0137], ["C", 0.0013, 0.3335, 0.0138], ["Si", 0.1662, 0.6664, 0.0537], ["Si", 0.3329, 0.9998, 0.0539], ["Si", 0.1668, 0.1666, 0.0538], ["Si", 0.3338, 0.5, 0.0536], ["Si", 0.5001, 0.8331, 0.0533], ["Si", 0.4992, 0.3335, 0.0538], ["Si", 0.6664, 0.667, 0.0531], ["Si", 0.833, 0.9996, 0.0533], ["Si", 0.6666, 0.1666, 0.0536], ["Si", 0.8334, 0.5004, 0.0537], ["Si", 0.0002, 0.8334, 0.0538], ["Si", 0.0002, 0.3334, 0.0539], ["C", 0.1667, 0.5, 0.067], ["C", 0.3333, 0.8333, 0.067], ["C", 0.1667, 1.0, 0.067], ["C", 0.3333, 0.3333, 0.067], ["C", 0.5, 0.6667, 0.067], ["C", 0.5, 0.1667, 0.067], ["C", 0.6667, 0.5, 0.067], ["C", 0.8333, 0.8333, 0.067], ["C", 0.6667, 1.0, 0.067], ["C", 0.8333, 0.3333, 0.067], ["C", 0.0, 0.6667, 0.067], ["C", 0.0, 0.1667, 0.067], ["Si", 0.1667, 0.5, 0.1074], ["Si", 0.3333, 0.8333, 0.1074], ["Si", 0.1667, 1.0, 0.1074], ["Si", 0.3333, 0.3333, 0.1074], ["Si", 0.5, 0.6667, 0.1074], ["Si", 0.5, 0.1667, 0.1074], ["Si", 0.6667, 0.5, 0.1074], ["Si", 0.8333, 0.8333, 0.1074], ["Si", 0.6667, 1.0, 0.1074], ["Si", 0.8333, 0.3333, 0.1074], ["Si", 0.0, 0.6667, 0.1074], ["Si", 0.0, 0.1667, 0.1074], ["C", 0.1667, 0.6667, 0.1209], ["C", 0.3333, 0.0, 0.1209], ["C", 0.1667, 0.1667, 0.1209], ["C", 0.3333, 0.5, 0.1209], ["C", 0.5, 0.8333, 0.1209], ["C", 0.5, 0.3333, 0.1209], ["C", 0.6667, 0.6667, 0.1209], ["C", 0.8333, 0.0, 0.1209], ["C", 0.6667, 0.1667, 0.1209], ["C", 0.8333, 0.5, 0.1209], ["C", 0.0, 0.8333, 0.1209], ["C", 0.0, 0.3333, 0.1209], ["Si", 0.1667, 0.6667, 0.1611], ["Si", 0.3333, 0.0, 0.1611], ["Si", 0.1667, 0.1667, 0.1611], ["Si", 0.3333, 0.5, 0.1611], ["Si", 0.5, 0.8333, 0.1611], ["Si", 0.5, 0.3333, 0.1611], ["Si", 0.6667, 0.6667, 0.1611], ["Si", 0.8333, 0.0, 0.1611], ["Si", 0.6667, 0.1667, 0.1611], ["Si", 0.8333, 0.5, 0.1611], ["Si", 0.0, 0.8333, 0.1611], ["Si", 0.0, 0.3333, 0.1611], ["C", 1.0, 0.5, 0.1744], ["C", 0.1667, 0.8333, 0.1744], ["C", 0.0, 0.0, 0.1744], ["C", 0.1667, 0.3333, 0.1744], ["C", 0.3333, 0.6667, 0.1744], ["C", 0.3333, 0.1667, 0.1744], ["C", 0.5, 0.5, 0.1744], ["C", 0.6667, 0.8333, 0.1744], ["C", 0.5, 1.0, 0.1744], ["C", 0.6667, 0.3333, 0.1744], ["C", 0.8333, 0.6667, 0.1744], ["C", 0.8333, 0.1667, 0.1744], ["Si", 1.0, 0.5, 0.2148], ["Si", 0.1667, 0.8333, 0.2148], ["Si", 0.0, 0.0, 0.2148], ["Si", 0.1667, 0.3333, 0.2148], ["Si", 0.3333, 0.6667, 0.2148], ["Si", 0.3333, 0.1667, 0.2148], ["Si", 0.5, 0.5, 0.2148], ["Si", 0.6667, 0.8333, 0.2148], ["Si", 0.5, 1.0, 0.2148], ["Si", 0.6667, 0.3333, 0.2148], ["Si", 0.8333, 0.6667, 0.2148], ["Si", 0.8333, 0.1667, 0.2148], ["C", 0.1667, 0.6667, 0.2283], ["C", 0.3333, 0.0, 0.2283], ["C", 0.1667, 0.1667, 0.2283], ["C", 0.3333, 0.5, 0.2283], ["C", 0.5, 0.8333, 0.2283], ["C", 0.5, 0.3333, 0.2283], ["C", 0.6667, 0.6667, 0.2283], ["C", 0.8333, 0.0, 0.2283], ["C", 0.6667, 0.1667, 0.2283], ["C", 0.8333, 0.5, 0.2283], ["C", 0.0, 0.8333, 0.2283], ["C", 0.0, 0.3333, 0.2283], ["H", 0.1667, 0.6667, 0.2511], ["H", 0.3333, 0.0, 0.2511], ["H", 0.1667, 0.1667, 0.2511], ["H", 0.3333, 0.5, 0.2511], ["H", 0.5, 0.8333, 0.2511], ["H", 0.5, 0.3333, 0.2511], ["H", 0.6667, 0.6667, 0.2511], ["H", 0.8333, 0.0, 0.2511], ["H", 0.6667, 0.1667, 0.2511], ["H", 0.8333, 0.5, 0.2511], ["H", 0.0, 0.8333, 0.2511], ["H", 0.0, 0.3333, 0.2511], ["Hf", 0.3047, 0.6065, 0.7992], ["B", 0.0218, 0.9754, 0.7259], ["B", 0.7262, 0.5246, 0.8785], ["O", 0.3315, 0.1587, 0.965], ["O", 0.0159, 0.0008, 0.9653], ["B", 0.3368, 0.3789, 0.6833], ["Hf", 0.96, 0.8221, 0.9346], ["O", 0.3467, 0.3413, 0.9205], ["B", 0.5699, 0.9176, 0.8572], ["O", 0.4879, 0.178, 0.9151], ["O", 0.4675, 0.4501, 0.6193], ["O", 0.9604, 0.9442, 0.875], ["O", 0.532, 0.4, 0.7449], ["O", 0.7693, 0.6084, 0.74], ["Hf", 0.6826, 0.7188, 0.8318], ["O", 0.9972, 0.4901, 0.9652], ["O", 0.9853, 0.305, 0.6594], ["O", 0.7149, 0.8501, 0.6204], ["O", 0.74, 0.2369, 0.6543], ["O", 0.5839, 0.0194, 0.8384], ["O", 0.4857, 0.001, 0.966], ["Hf", 0.3459, 0.5167, 0.9362], ["O", 0.8398, 0.2432, 0.8885], ["O", 0.8631, 0.8213, 0.8101], ["O", 0.8464, 0.1629, 0.6193], ["O", 0.0488, 0.0623, 0.7488], ["O", 0.3426, 0.1821, 0.6197], ["O", 0.1483, 0.4653, 0.8241], ["O", 0.0025, 0.1565, 0.8534], ["O", 0.869, 0.8974, 0.6612], ["O", 0.3304, 0.429, 0.7924], ["B", 0.2214, 0.7247, 0.6897], ["Hf", 0.9974, 0.6874, 0.6445], ["O", 0.0051, 0.5198, 0.6197], ["Hf", 0.1703, 0.4785, 0.6462], ["O", 0.6815, 0.8849, 0.8601], ["Hf", 0.5037, 0.9535, 0.8004], ["B", 0.8805, 0.6992, 0.7225], ["O", 0.75, 0.6321, 0.8601], ["B", 0.2849, 0.7228, 0.7397], ["O", 0.5129, 0.7604, 0.8106], ["Hf", 0.3615, 0.0089, 0.9362], ["O", 0.6617, 0.5198, 0.9042], ["O", 0.3752, 0.1543, 0.7314], ["B", 0.7779, 0.5104, 0.6871], ["O", 0.325, 0.8159, 0.917], ["B", 0.7249, 0.3451, 0.644], ["O", 0.0163, 0.1964, 0.7847], ["O", 0.3624, 0.3053, 0.6616], ["O", 0.2703, 0.6239, 0.7592], ["B", 0.8508, 0.9092, 0.6324], ["O", 0.495, 0.498, 0.9637], ["O", 0.165, 0.8287, 0.6185], ["B", 0.0022, 0.943, 0.674], ["B", 0.7114, 0.8991, 0.9362], ["B", 0.4145, 0.2952, 0.7287], ["O", 0.3783, 0.8681, 0.7422], ["B", 0.0182, 0.0342, 0.8527], ["O", 0.4669, 0.1296, 0.6758], ["B", 0.8625, 0.2337, 0.6448], ["O", 0.6563, 0.3435, 0.9672], ["O", 0.3518, 0.349, 0.7108], ["O", 0.2958, 0.4758, 0.6764], ["O", 0.885, 0.6495, 0.6945], ["O", 0.8441, 0.1817, 0.9658], ["B", 0.2385, 0.8888, 0.8005], ["B", 0.789, 0.3404, 0.8916], ["B", 0.7284, 0.0993, 0.7479], ["O", 0.1744, 0.3373, 0.6184], ["O", 0.5531, 0.5235, 0.8177], ["Hf", 0.8437, 0.0401, 0.8888], ["O", 0.1422, 0.4795, 0.9214], ["Hf", 0.9313, 0.3091, 0.9332], ["O", 0.1657, 0.9942, 0.9216], ["O", 0.9805, 0.8315, 0.731], ["O", 0.8507, 0.6765, 0.6182], ["Hf", 0.1699, 0.1699, 0.9375], ["O", 0.0332, 0.0224, 0.6985], ["O", 0.3564, 0.021, 0.7967], ["O", 0.0036, 0.1712, 0.9178], ["O", 0.7636, 0.4182, 0.8717], ["O", 0.1965, 0.6661, 0.7158], ["O", 0.8473, 0.6851, 0.9653], ["O", 0.4515, 0.855, 0.8747], ["O", 0.6557, 0.1175, 0.7256], ["Hf", 0.4551, 0.0412, 0.7145], ["O", 0.7916, 0.479, 0.6595], ["Hf", 0.1388, 0.6538, 0.938], ["O", 0.096, 0.9001, 0.6635], ["B", 0.4131, 0.4173, 0.8148], ["O", 0.1754, 0.3317, 0.9651], ["O", 0.665, 0.8452, 0.9632], ["B", 0.6564, 0.4776, 0.731], ["O", 0.6632, 0.0566, 0.774], ["O", 0.3122, 0.6414, 0.6199], ["O", 0.1656, 0.8263, 0.9648], ["O", 0.4732, 0.9995, 0.6207], ["O", 0.7845, 0.3678, 0.9205], ["B", 0.388, 0.321, 0.6332], ["B", 0.0105, 0.8909, 0.8118], ["O", 0.3256, 0.8644, 0.6834], ["Hf", 0.5667, 0.369, 0.9328], ["O", 0.3156, 0.6484, 0.9652], ["B", 0.9751, 0.1281, 0.7594], ["O", 0.3296, 0.3112, 0.8336], ["O", 0.1335, 0.6389, 0.6678], ["O", 0.6696, 0.4243, 0.7045], ["O", 0.0934, 0.8449, 0.7986], ["O", 0.8632, 0.1178, 0.7431], ["O", 0.8067, 0.8668, 0.9213], ["O", 0.4399, 0.6766, 0.9083], ["O", 0.0057, 0.685, 0.916], ["O", 0.682, 0.987, 0.9201], ["B", 0.4138, 0.783, 0.8999], ["O", 0.0811, 0.0165, 0.8285], ["Hf", 0.136, 0.2796, 0.819], ["Hf", 0.3361, 0.0012, 0.6485], ["O", 0.2771, 0.7832, 0.8059], ["O", 0.6647, 0.3463, 0.6189], ["O", 0.9788, 0.9862, 0.6175]]}, "definitions": "The barrier for holes is the channel's valence edge less the insulator's, and that for electrons is the insulator's conduction edge less the channel's. By our own rule, the glass's valence edge passes over one filled level for every 20 anions, which in oxides usually puts it 0.2 to 0.7 eV under the highest, and with nitrogen can put it further. Its conduction edge passes over up to as many empty levels that are spread over fewer than ten atoms.", "run_times": ["r²SCAN and HSE06 on the channel's crystal (8 atoms): 8 s on 16 vCPUs (Intel Xeon).", "melt, quench and vibrations of the glass with PET-MAD, 6 runs (116 atoms): 936 to 1,379 s each on 4 vCPUs (Intel Xeon).", "r²SCAN relaxation of the glass in the DFT code, 6 runs (116 atoms): 225 to 926 s each on 16 vCPUs (AMD EPYC).", "levels of the glass in the DFT code, once with HSE06 and twice with dielectric-dependent PBE0, 6 runs (116 atoms): 407 to 708 s each on 16 vCPUs (AMD EPYC, Intel Xeon).", "melt and quench of the insulator on the channel with PET-MAD, 10 runs (288 atoms): 691 to 1,654 s each on 16 vCPUs (AMD EPYC, Intel Xeon).", "r²SCAN relaxation of the stack in the DFT code, 10 runs (384 atoms): 227 to 401 s each on 16 vCPUs (Intel Xeon)."]}